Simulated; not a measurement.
{"formula": "Ca5Te3O14", "space_group": "Cmce", "property": "surface energy and band edges", "of": {"face": "(1 0 1)", "termination": "half a plane of O, with half a plane of CaO2 at 0.26 Å, half a plane of Te at 0.44 Å, half a plane of CaO2 at 0.62 Å, half a plane of O at 0.88 Å and O at 1.04 Å beneath it as cut"}, "method": {"name": "r²SCAN on a slab", "program": "dft"}, "notes": ["The cut isn't flat, but goes round some atoms.", "The cut breaks 14.3 Ca–O (2.26 to 2.85 Å) and 5.2 Te–O (1.90 to 1.97 Å) bonds per nm², for the two new faces together.", "The slab is bare and stoichiometric. A learned potential (PET-OMat) chose its cut and starting positions, from which r²SCAN relaxed it.", "The values leave out spin–orbit coupling.", "The remaining notes are on the crystal's structure and ground state.", "The gap in r²SCAN is typically 20 to 30% too narrow, by our tests."], "caution": "Some of these results are doubtful; see the notes after them.", "structure": {"cell": {"a": 10.443, "b": 10.397, "c": 10.477}, "sites": [["Ca", "4a", 0, 0, 0], ["Ca", "8e", 0.25, 0.0178, 0.25], ["Ca", "8f", 0, 0.2457, 0.7738], ["Te", "4b", 0.5, 0, 0], ["Te", "8c", 0.25, 0.25, 0], ["O", "8f", 0, 0.0552, 0.6695], ["O", "16g", 0.1272, 0.1206, 0.4367], ["O", "16g", 0.143, 0.1798, 0.1295], ["O", "16g", 0.165, 0.1317, 0.8879]], "relaxed_in": "r²SCAN", "starting_structure": "a calculated one from the Materials Project", "slab": {"atoms": 132, "thickness_A": 11.1, "surface_cell": {"a": 10.4, "b": 14.79, "gamma": 90.0}}}, "values": {"surface_energy_J_per_m2": null, "ionisation_energy_eV": null, "electron_affinity_eV": null}, "ground_state": {"method": "r²SCAN", "program": "dft", "energy_above_hull_meV_per_atom": 0, "magnetic_order": "none"}, "notes_on_the_results": {"notes": ["More than 3.5 Å below the face, neighbouring atoms move 0.5 Å against each other as the slab relaxes, so it may no longer be a piece of this crystal. So its figures are unreliable, and none is given as a value."], "on_the_method": {"known_error": "None applies, since it gives no value."}}, "run_times": {"this_property": ["The learned potential PET-OMat, first guess at the structure, which DFT may not use (44 atoms): 12 s on 4 vCPUs (AMD EPYC).", "The learned potential PET-OMat, screening and relaxations of candidate slabs, 5 runs: from 3.0 min (at most 128 atoms, 1 face) to 18 min (at most 200 atoms, 8 faces) on 16 vCPUs (AMD EPYC), summing to 44 min.", "r²SCAN single point, 21 runs: from 21 s (44 atoms, 9 k-points, cell with vacuum) to 21 min (220 atoms, 24 k-points, cell with vacuum) on 16 vCPUs (AMD EPYC), summing to 83 min.", "r²SCAN single point, 4 runs (44 atoms): from 27 s (3×3×3 k-mesh) to 44 s (28 k-points) on 4 vCPUs (AMD EPYC), summing to 2.4 min.", "r²SCAN relaxation in a fixed cell, 6 runs (cell with vacuum): from 47 s (44 atoms, 9 k-points, 11 steps) to 6.0 min (132 atoms, 4 k-points, 20 steps) on 16 vCPUs (AMD EPYC), summing to 14 min.", "r²SCAN single point with band energies, 2 runs (132 atoms, 6 k-points, cell with vacuum): 2.9 min (bands at 14 k-points) and 3.7 min (bands at 17 k-points) on 16 vCPUs (AMD EPYC).", "r²SCAN single point with band energies, 2 runs (44 atoms, bands at 1 k-point): 23 s (16 k-points) and 24 s (3×3×3 k-mesh) on 4 vCPUs (AMD EPYC).", "HSE06 single point with band energies (44 atoms, 3×3×3 k-mesh, bands at 1 k-point): 36 s on 32 vCPUs (AMD EPYC).", "HSE06 single point, 2 runs (88 atoms, 4 k-points, cell with vacuum): 2.5 to 2.6 min each on 16 vCPUs (AMD EPYC).", "Together these used 41 vCPU-hours.", "These runs were for 8 cuts of its faces together."]}}